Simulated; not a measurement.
{"formula": "Fe4O5F3", "space_group": "P-1", "property": "magnetic ordering temperature, exchange couplings and magnons", "method": {"name": "r²SCAN linear response, with a classical Monte Carlo", "program": "The DFT code and UppASD 6.0.2"}, "notes": ["These values belong to the calculated collinear order, which may well not be the real one, and another order would have others.", "The spins are turned slightly, with all the electrons free to relax, and the energy is mapped on E = −Σ J e·e over pairs of unit vectors, so a positive J favours parallel spins.", "The response leaves out the U with which the crystal was relaxed.", "The model leaves out anisotropy, which can hold a collinear order against a small gain.", "The Curie–Weiss temperature is much rougher than an ordering temperature, and can have the wrong sign where couplings compete.", "A coupling's neighbours are the number of such pairs that an atom of its first site has, on average.", "An element's sites are numbered as they come in the structure.", "The remaining notes are on the crystal's structure and ground state.", "In our tests on oxides, the gap in r²SCAN with a U missed measured ones by 0.5 eV on average, and was about as often too wide as too narrow.", "r²SCAN+U can choose the wrong magnetic order, or give one to a crystal that really has none."], "caution": "Some of these results are doubtful; see the notes after them.", "values": {"curie_temperature_K": null, "mean_field_temperature_K": null, "curie_weiss_temperature_K": -1040, "model_keeps_the_order": false, "magnon_bandwidth_meV": null, "mean_spins_with_what_they_induce_μB": {"Fe1": 4.07, "Fe2": 4.81, "Fe3": 4.7, "Fe4": 3.82, "Fe5": 4.68, "Fe6": 4.69}, "chief_couplings": [{"pair": "Fe4–Fe5", "distance_Å": 2.9, "neighbours": 2, "spins": "parallel", "J_meV": -31.2}, {"pair": "Fe3–Fe6", "distance_Å": 2.99, "neighbours": 2, "spins": "parallel", "J_meV": -38.2}, {"pair": "Fe2–Fe6", "distance_Å": 3.05, "neighbours": 2, "spins": "opposed", "J_meV": -17.8}, {"pair": "Fe1–Fe5", "distance_Å": 3.11, "neighbours": 2, "spins": "parallel", "J_meV": -18.3}, {"pair": "Fe5–Fe6", "distance_Å": 3.31, "neighbours": 1, "spins": "opposed", "J_meV": -93.1}, {"pair": "Fe5–Fe6", "distance_Å": 3.36, "neighbours": 1, "spins": "opposed", "J_meV": -59.3}, {"pair": "Fe3–Fe5", "distance_Å": 3.49, "neighbours": 2, "spins": "opposed", "J_meV": -52.8}, {"pair": "Fe3–Fe5", "distance_Å": 3.6, "neighbours": 2, "spins": "opposed", "J_meV": -40.0}, {"pair": "Fe1–Fe2", "distance_Å": 3.54, "neighbours": 2, "spins": "parallel", "J_meV": -32.9}, {"pair": "Fe1–Fe6", "distance_Å": 3.37, "neighbours": 2, "spins": "opposed", "J_meV": -29.9}]}, "structure": {"cell": {"a": 4.626, "b": 5.495, "c": 10.158, "alpha": 95.54, "beta": 90.14, "gamma": 91.53}, "sites": [["Fe", "1a", 0, 0, 0], ["Fe", "1e", 0.5, 0.5, 0], ["Fe", "1f", 0.5, 0, 0.5], ["Fe", "1g", 0, 0.5, 0.5], ["Fe", "2i", 0.0271, 0.2538, 0.7394], ["Fe", "2i", 0.4349, 0.772, 0.7546], ["O", "2i", 0.1899, 0.532, 0.6627], ["O", "2i", 0.1884, 0.261, 0.925], ["O", "2i", 0.1954, 0.755, 0.43], ["O", "2i", 0.2872, 0.7751, 0.9303], ["O", "2i", 0.3045, 0.0369, 0.6712], ["F", "2i", 0.2077, 0.0267, 0.1809], ["F", "2i", 0.3003, 0.2611, 0.415], ["F", "2i", 0.3156, 0.5161, 0.1788]], "relaxed_in": "r²SCAN+U (U = 2.5 eV on Fe)", "starting_structure": "a calculated one from the Materials Project"}, "ground_state": {"method": "r²SCAN+U", "program": "dft", "energy_above_hull_meV_per_atom": 83, "magnetic_order": "ferrimagnetic"}, "notes_on_the_results": {"notes": ["In this calculation it is an insulator, with a gap of 0.38 eV. That is judged on a k-mesh, between whose points so narrow a gap may close. The moments on O2 (0.32 μB), O3 (0.12 μB) and O5 (0.12 μB) count as induced, and not as spins. Induced moments are by Hirshfeld's partitioning.", "All of one atom's couplings add up to: Fe1 −33.4, Fe2 −122, Fe3 +131, Fe4 +23.4, Fe5 +165, Fe6 +206 meV. In such a sum each counts as positive where it favours this order. The model fades them out between 7 and 14 Å, and each sum is of the faded ones, though the chief couplings are given whole. Couplings that aren't listed change these sums markedly. In the model, parallel spins lie 179 meV per spin above this order, with the structure held.", "Cooled in UppASD, the model ends in a spiral or canted state, 29 meV per spin below this order. That gain is 38.7% of the cooled state's energy. In that state the Fe1–Fe2 pairs at 3.54 Å that are parallel in this order have a mean cosine of −0.87, and the Fe2–Fe5 pairs at 3.57 Å that are parallel in this order have a mean cosine of −0.87.", "In a classical Monte Carlo (UppASD) the cooled state orders at 296 K, against 720 K in mean field. Since that state isn't the collinear order that was calculated, neither of its temperatures is given as a value. Couplings from small turns may not hold so far from the calculated order, so they suggest only that turning some spins would lower it. In a ferrimagnet the Curie–Weiss temperature describes only the susceptibility far above the transition, and says little about the transition itself.", "The response is on a k-mesh of 126 points, with a smearing of 0.05 eV.", "With the same couplings, quantum spins that all had one S would have mean-field and Curie–Weiss temperatures (S + 1)/S times as large as these classical ones. But the model's moments differ in size, and if the real spins do too, no such factor holds.", "For Cr, Mn, Fe and Ni, r²SCAN's couplings are usually too strong (judging by Alaei et al., arXiv:2504.15764). Classical spins order too low, which partly hides that in the temperature.", "The remaining notes are on the crystal's structure and ground state.", "Another structure of this formula, one from the Materials Project in space group Amm2, lies 18 meV per atom below the crystal."]}, "run_times": {"this_property": ["r²SCAN single point (24 atoms, 60 k-points, spin-polarised, light settings): 37 s on 16 vCPUs (Intel Xeon).", "r²SCAN single point with exchange couplings (24 atoms, 126 k-points, spin-polarised): 6.2 min on 16 vCPUs (Intel Xeon).", "UppASD, classical Heisenberg Monte Carlo temperature scan with the model's ground state (8 spins and 1,470 couplings per cell, supercells of some thousands of spins): 5.8 min on 2 vCPUs (AMD EPYC).", "Together these used 2.0 vCPU-hours."]}}